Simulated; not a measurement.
{"formula": "Ba2SrSnS4", "space_group": "Imma", "property": "lattice thermal conductivity", "of": {"temperature_K": 300}, "method": {"name": "harmonic phonons by finite displacements in r²SCAN+rVV10", "program": "Our DFT code for the forces and phonopy 4.13 for the interpolation, with our own scripts for the force constants and sums", "known_error": "In our tests of r²SCAN, 11 of 136 crystals with a measured structure had an imaginary mode, and in 7 crystals whose lowest mode was at 20i to 73i cm⁻¹, VASP's lay within 9 cm⁻¹ of it."}, "notes": ["Wavevectors q are in the reciprocal axes of the conventional cell.", "The values leave out spin–orbit coupling.", "The remaining notes are on the crystal's structure and ground state.", "The gap in r²SCAN+rVV10 is typically 20 to 30% too narrow, by our tests."], "caution": "Some of these results are doubtful; see the notes after them.", "values": {"conductivity_W_per_m_K": null}, "structure": {"cell": {"a": 8.696, "b": 8.728, "c": 12.313}, "sites": [["Ba", "4a", 0, 0, 0], ["Ba", "4c", 0.25, 0.25, 0.25], ["Sr", "4d", 0.25, 0.25, 0.75], ["Sn", "4b", 0, 0, 0.5], ["S", "8h", 0, 0.0099, 0.7441], ["S", "8i", 0.2388, 0.25, 0.505]], "relaxed_in": "r²SCAN+rVV10", "starting_structure": "a calculated one from the Alexandria database"}, "ground_state": {"method": "r²SCAN+rVV10", "program": "our DFT code", "energy_above_hull_meV_per_atom": 79, "magnetic_order": "none"}, "notes_on_the_results": {"notes": ["No conductivity was calculated, since the Boltzmann equation needs every phonon to be real.", "There are imaginary modes at 3 of the 5 wavevectors that were calculated. The lowest calculated mode is 78i cm⁻¹ at the zone-boundary point q = (0, 0, 1). It has 51% of its kinetic energy on Sn, 37% on S and 12% on Ba. S moves furthest. So the crystal would distort at 0 K, unless zero-point motion prevents it. Heat can make such a structure stable, which harmonic phonons can't show."]}, "run_times": {"this_property": ["Our DFT code, r²SCAN+rVV10 single point (16 atoms, 4×4×4 k-mesh): 20 s on 4 vCPUs (AMD EPYC).", "Our DFT code, r²SCAN+rVV10 single point, 72 runs: from 9 s (16 atoms, 4×4×4 k-mesh) to 1.8 min (32 atoms, 32 k-points) on 16 vCPUs, summing to 34 min.", "Our DFT code, r²SCAN DFPT permittivity and Born charges with their ground state (16 atoms, 3×3×3 k-mesh, further k-points of its own for the field's response): 49 s on 16 vCPUs (AMD EPYC).", "phonopy, phonon spectrum and thermal properties from given force constants (16 atoms): 8 s on 4 vCPUs (Intel Xeon).", "phonopy, phonon density of states from given force constants (16 atoms): 3 s on 4 vCPUs (Intel Xeon).", "Together these used 9.2 vCPU-hours."]}}